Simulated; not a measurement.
{"formula": "Ca2Fe(BO3)2", "space_group": "C2/m", "property": "magnetic ground state among collinear orders", "method": {"name": "r²SCAN+U (U = 2.5 eV on Fe)", "program": "dft", "known_error": "On oxides and halides with a U in our tests, it told rightly whether a magnet has a net moment or is an antiferromagnet in 158 of 184, missed measured ordered moments by 0.3 μB on average, and gave an order to 10 of 11 that really have none. Its competing phases and elements may have used one too. Put on one zero, their energies agreed within 0.13 meV per atom in nine of ten, but about one magnetic run in fifty ended in another state."}, "notes": ["The moments are spins alone, and a site's is that within a sphere whose radius is about 0.4 of its atom's shortest bond.", "In our tests on oxides, the gap in r²SCAN with a U missed measured ones by 0.5 eV on average, and was about as often too wide as too narrow."], "caution": "Some of these results are doubtful; see the notes after them.", "structure": {"cell": {"a": 8.726, "b": 5.104, "c": 5.86, "beta": 116.88}, "sites": [["Ca", "4i", 0.2019, 0, 0.6833], ["Fe", "2a", 0, 0, 0], ["B", "4i", 0.4535, 0, 0.2429], ["O", "4i", 0.2797, 0, 0.1375], ["O", "8j", 0.0474, 0.2691, 0.294]], "relaxed_in": "r²SCAN+U (U = 2.5 eV on Fe)", "starting_structure": "a guess, made by putting other elements into a known structure and scaling its cell"}, "values": {"magnetic_order": "antiferromagnetic", "kind_of_order_is_decided_in_this_method": true, "net_moment_μB_per_formula_unit": 0.0, "site_moments_μB": {"Fe": [3.48, -3.48]}, "list_of_orders": [{"order": "the ground state's order (spins opposed in half of the Fe–Fe pairs at 5.05 Å, all at 5.10 Å and all at 5.86 Å)", "energy_meV_per_magnetic_atom": -6.3}, {"order": "spins opposed in half of the Fe–Fe pairs at 5.05 Å, all at 5.10 Å and none at 5.86 Å", "energy_meV_per_magnetic_atom": -5.6}, {"order": "spins opposed in none of the Fe–Fe pairs at 5.05 Å, none at 5.10 Å and all at 5.86 Å", "energy_meV_per_magnetic_atom": -0.6}, {"order": "parallel spins", "energy_meV_per_magnetic_atom": 0}, {"order": "spins opposed in all of the Fe–Fe pairs at 5.05 Å, none at 5.10 Å and all at 5.86 Å", "energy_meV_per_magnetic_atom": 0.1}]}, "ground_state": {"method": "r²SCAN+U", "program": "dft", "energy_above_hull_meV_per_atom": 29}, "notes_on_the_results": {"notes": ["By their coarse meshes of k-points, the list's energies can be several meV off.", "The lowest calculated mixture of competing phases rests on the fitted energy of Fe, with which that metal's compounds are usually off by 0.1 eV for each of its atoms, and seldom by over 0.3. Alloys and other metal-rich compounds of Fe are left out in r²SCAN+U, and one of them might lower the mixture.", "Spins are opposed in half of the Fe–Fe pairs at 5.05 Å and in all at 5.10 Å. The spins form alternating (1 1 −1) layers, 3.8 Å apart.", "This is the lowest state found from seven collinear starts. The list's distances and energies, per Fe, are from rougher runs with fewer k-points, on the structure relaxed from parallel spins. With the full k-points, and relaxed only where that promised a gain, this state lies 6.3 meV per Fe below parallel spins. Relaxing this order promised next to no gain, so its structure is the one to which the parallel start relaxed. The list leaves out further states, from +0.9 up.", "The electrons with a U may settle in several states, and this is the lowest that a search found in this cell."]}}